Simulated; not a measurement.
{"material": "amorphous SiO₂/largely crystalline HfO₂ with an oxide layer of 75% La and 25% Ba", "family": "dipole layers between amorphous silica and largely crystalline hafnia", "design": {"dopant": "La", "codopant": "Ba", "share": 25}, "added_cations_1e14_per_cm2": {"Ba": 1.81, "La": 5.44}, "method": "Learned potentials made this structure. NEP89 quenched the two films, and PET-MAD relaxed them, and then, with every mass set to 25 u, melted the middle of the stack at 5000 K, held it at 3200 K for 4.5 ps, cooled it to 1400 K in 9 ps and then to 100 K, and relaxed it. r²SCAN at 500 eV (PAW, Γ point, dipole correction) then relaxed it for up to 12 steps, towards 0.12 eV/Å. Atoms tagged 0 stayed where the potentials put them, and those tagged 2 moved as one body. The undoped stacks' and crystalline oxides' values were calculated beforehand in the DFT code, with the same PAW files. A threshold shift is the vacuum step of a blank, which is the same stack with a layer of HfO₂, less this stack's.", "check_against_measurements": "This method missed its check: for six elements, differences between mean shifts were 0.32 V off, where 0.25 was allowed and predicting no change gives 0.44. That supports a large change's direction, and not its size. The other quantities are unchecked. No measured shift was compared for Ba.", "limits": "There is no silicon channel, gate metal or fixed charge, and the layer was put at the interface by hand. The potentials have no explicit long-range electrostatics. PET-MAD's energies favour large dipoles more than r²SCAN's do, so it probably exaggerates differences between layers. The slab's free faces can set its gap. The melt's height is fixed by an assumed volume for each oxide, which the added thickness mostly repeats.", "note": "This is one small glass. Its step scatters from glass to glass by 0.6 to 1.2 V, depending on the layer, so only the mean of many is a prediction. A state's shares are as the DFT code divides it among the atoms, and another division would give other shares.", "zero_of_the_shifts": "The blank only adds HfO₂ to HfO₂, which should shift nothing, yet its vacuum step lies 0.26 ± 0.05 V from that of the stack with no layer, for an unknown cause. So the zero of these shifts is unsure by about that much, and those from the blank were mostly more negative than the measured ones.", "threshold_shift_of_all_cells_V": {"mean": -0.888, "standard_error": 0.074, "cells": 128, "mean_from_the_stack_with_no_layer": -0.624}, "r2SCAN": {"vacuum_step_hafnia_less_silica_eV": -1.101, "slab_gap_eV": 4.186, "highest_filled_state_shares": {"Si": 0.03, "O": 0.95, "Hf": 0.0, "La": 0.01, "Ba": 0.01}, "lowest_empty_state_shares": {"Si": 0.0, "O": 0.42, "Hf": 0.51, "La": 0.04, "Ba": 0.03}, "threshold_shift_V": -0.427, "largest_force_left_eV_per_angstrom": 0.079, "dopants": {"Ba": {"effective_coordination_number": 4.59, "oxygen_bond_angstrom": 2.626, "share_of_its_oxygens_on_Si": 1.0, "share_of_its_oxygens_on_Hf": 0.0}, "La": {"effective_coordination_number": 5.85, "oxygen_bond_angstrom": 2.455, "share_of_its_oxygens_on_Si": 0.46, "share_of_its_oxygens_on_Hf": 0.58}}, "Si_O_Si_bridges": 41, "oxygens_on_one_Si": 14, "O_O_bonds": 0}, "structure_from_the_learned_potentials": {"cell_angstrom": [10.5, 10.5, 30.0], "elements": "Si O O O O O O O O O Si O Si O O Si Si Si O O O O Si O O O O O Si O O Si O O O Si Si O O O O O O O O Si O Si O O Si Si Si O Si Si Si Si O O Si O O Si O O O Si O O Si O O O Hf Hf Hf O O Hf Hf O O O O Hf O O O Hf O O Hf O O O Hf O O Hf Hf Hf O Hf O O O O Hf O Hf O O O Hf Hf O O O O Hf O Hf O Hf O O O O Hf O O O O O O O Hf O O O O Hf Hf O O La La O O O O O Ba O Ba La La La O O La O", "tags": "1011111110001011000010010010010011111100010010001011111110001100110001112112111111112222111212121212212112212222211121222121221212221121112112221111111111111111111", "positions_angstrom": [[5.262, 7.652, 11.709], [1.604, 3.578, 8.826], [9.947, 0.419, 12.23], [4.428, 1.987, 13.05], [5.562, 6.054, 16.737], [8.5, 9.548, 9.811], [8.693, 1.573, 10.053], [6.181, 4.766, 10.491], [5.383, 9.021, 10.801], [5.848, 6.997, 9.189], [1.526, 3.075, 7.293], [8.261, 9.441, 5.562], [9.359, 1.736, 11.5], [1.726, 1.472, 7.228], [9.082, 8.269, 11.992], [1.0, 10.484, 12.183], [8.939, 3.014, 6.208], [4.393, 4.19, 7.235], [9.164, 0.213, 7.685], [5.529, 4.785, 6.177], [8.602, 4.996, 11.797], [5.599, 0.946, 6.391], [9.341, 0.075, 6.068], [3.878, 0.696, 10.731], [7.541, 5.536, 7.746], [2.897, 3.779, 6.63], [6.362, 4.697, 13.224], [0.413, 10.182, 5.806], [8.28, 0.438, 9.006], [0.147, 2.583, 11.009], [4.138, 5.215, 8.468], [7.196, 8.347, 6.194], [0.329, 8.06, 10.021], [1.14, 9.187, 13.121], [1.443, 5.272, 16.834], [3.368, 1.74, 11.919], [1.442, 9.164, 9.614], [10.381, 6.245, 13.445], [1.435, 9.415, 8.046], [3.192, 10.084, 6.158], [8.231, 4.339, 5.505], [9.26, 0.529, 14.741], [5.116, 2.912, 7.931], [6.744, 0.899, 8.721], [8.526, 6.9, 9.801], [7.1, 5.345, 6.187], [7.702, 2.66, 7.232], [7.386, 6.855, 8.69], [2.958, 8.738, 10.046], [7.171, 6.848, 5.507], [1.329, 3.534, 10.482], [5.058, 5.698, 9.752], [6.985, 5.279, 11.909], [6.682, 6.92, 11.891], [4.234, 9.819, 9.974], [9.21, 8.233, 10.428], [8.125, 1.585, 14.169], [1.708, 10.411, 6.789], [7.702, 8.119, 7.724], [9.097, 1.572, 5.416], [10.08, 4.944, 12.5], [10.295, 3.719, 13.526], [4.488, 10.1, 8.387], [6.295, 1.896, 7.529], [1.177, 10.44, 10.543], [6.275, 2.44, 20.918], [5.653, 8.899, 6.212], [4.717, 10.113, 6.777], [10.487, 3.394, 6.719], [0.782, 4.928, 11.243], [2.316, 4.064, 17.435], [4.264, 6.466, 10.973], [4.69, 5.98, 24.583], [3.671, 5.896, 20.286], [5.184, 5.949, 18.783], [6.129, 9.483, 23.057], [10.261, 2.406, 19.234], [3.798, 1.096, 18.639], [3.746, 9.907, 16.548], [7.535, 0.823, 20.471], [2.744, 7.8, 20.348], [9.201, 8.236, 19.446], [8.897, 6.348, 16.549], [6.284, 5.961, 20.894], [2.249, 5.982, 24.532], [0.879, 2.482, 23.051], [9.941, 9.482, 24.583], [5.014, 0.733, 22.765], [10.181, 2.128, 17.163], [5.063, 2.565, 19.245], [6.748, 9.46, 20.838], [10.263, 7.732, 22.768], [4.746, 9.746, 18.255], [5.016, 7.731, 22.77], [8.861, 5.926, 20.623], [10.265, 4.233, 22.767], [0.148, 9.492, 19.045], [2.249, 2.482, 24.524], [1.456, 7.921, 18.856], [8.795, 4.23, 24.16], [6.132, 2.482, 23.061], [7.782, 4.266, 20.406], [9.941, 5.981, 24.583], [7.111, 7.25, 16.636], [9.148, 4.068, 18.793], [5.015, 4.231, 22.769], [2.29, 0.73, 22.569], [10.363, 9.699, 17.046], [0.88, 5.983, 23.057], [2.249, 9.486, 24.53], [3.542, 4.23, 24.157], [7.5, 2.485, 24.539], [7.543, 4.227, 22.576], [6.37, 0.998, 18.753], [2.423, 4.334, 20.541], [7.635, 7.549, 20.496], [7.542, 0.737, 22.576], [1.248, 0.789, 18.861], [7.542, 7.732, 22.575], [4.69, 9.481, 24.581], [3.543, 0.73, 24.155], [1.076, 2.471, 20.93], [6.129, 5.981, 23.059], [1.169, 9.574, 20.906], [3.544, 7.73, 24.158], [7.499, 9.485, 24.53], [6.309, 4.16, 18.935], [2.292, 4.233, 22.571], [6.39, 9.246, 17.134], [8.794, 7.731, 24.159], [9.943, 2.48, 24.58], [10.263, 0.731, 22.765], [1.189, 5.945, 20.875], [1.396, 3.788, 18.826], [4.69, 2.479, 24.583], [3.649, 2.641, 20.661], [3.705, 9.646, 20.305], [2.552, 0.815, 20.426], [7.5, 5.983, 24.532], [6.924, 7.046, 18.686], [9.126, 0.504, 19.236], [2.292, 7.731, 22.575], [0.88, 9.482, 23.055], [8.795, 0.731, 24.16], [2.466, 2.862, 16.383], [8.056, 2.78, 15.297], [1.587, 0.741, 16.416], [10.298, 6.131, 18.694], [8.239, 2.124, 12.624], [6.728, 0.792, 14.538], [7.233, 8.219, 14.87], [2.069, 1.07, 12.704], [4.258, 7.81, 18.766], [5.281, 3.458, 14.869], [2.751, 3.074, 11.129], [2.116, 7.003, 12.322], [9.877, 4.238, 15.668], [5.299, 9.556, 14.689], [9.454, 8.452, 14.08], [8.795, 2.488, 20.709], [4.491, 8.057, 13.059], [8.302, 0.578, 16.899], [3.798, 4.215, 18.228]]}, "structure_after_r2SCAN": {"cell_angstrom": [10.5, 10.5, 30.0], "elements": "Si O O O O O O O O O Si O Si O O Si Si Si O O O O Si O O O O O Si O O Si O O O Si Si O O O O O O O O Si O Si O O Si Si Si O Si Si Si Si O O Si O O Si O O O Si O O Si O O O Hf Hf Hf O O Hf Hf O O O O Hf O O O Hf O O Hf O O O Hf O O Hf Hf Hf O Hf O O O O Hf O Hf O O O Hf Hf O O O O Hf O Hf O Hf O O O O Hf O O O O O O O Hf O O O O Hf Hf O O La La O O O O O Ba O Ba La La La O O La O", "tags": "1011111110001011000010010010010011111100010010001011111110001100110001112112111111112222111212121212212112212222211121222121221212221121112112221111111111111111111", "positions_angstrom": [[5.265, 7.672, 11.688], [1.604, 3.578, 8.826], [9.882, 0.484, 12.106], [4.369, 1.843, 13.092], [5.462, 6.437, 16.299], [8.478, 9.577, 9.844], [8.781, 1.656, 9.894], [6.186, 4.769, 10.421], [5.396, 9.045, 10.777], [5.848, 6.997, 9.189], [1.526, 3.075, 7.293], [8.261, 9.441, 5.562], [9.373, 1.829, 11.363], [1.726, 1.472, 7.228], [9.079, 8.275, 11.994], [0.933, 10.546, 12.096], [8.939, 3.014, 6.208], [4.393, 4.19, 7.235], [9.164, 0.213, 7.685], [5.529, 4.785, 6.177], [8.603, 5.04, 11.72], [5.599, 0.946, 6.391], [9.341, 0.075, 6.068], [3.849, 0.687, 10.751], [7.541, 5.536, 7.746], [2.897, 3.779, 6.63], [6.288, 4.691, 13.094], [0.413, 10.182, 5.806], [8.28, 0.438, 9.006], [0.208, 2.629, 10.963], [4.138, 5.215, 8.468], [7.196, 8.347, 6.194], [0.314, 8.087, 10.022], [1.127, 9.278, 13.052], [1.447, 5.774, 16.358], [3.323, 1.749, 11.904], [1.439, 9.161, 9.612], [10.336, 6.264, 13.401], [1.435, 9.415, 8.046], [3.192, 10.084, 6.158], [8.231, 4.339, 5.505], [9.35, 1.098, 14.529], [5.116, 2.912, 7.931], [6.744, 0.899, 8.721], [8.529, 6.921, 9.789], [7.1, 5.345, 6.187], [7.702, 2.66, 7.232], [7.386, 6.855, 8.69], [2.952, 8.742, 10.057], [7.171, 6.848, 5.507], [1.372, 3.595, 10.466], [5.04, 5.713, 9.745], [6.98, 5.291, 11.824], [6.677, 6.928, 11.848], [4.221, 9.815, 9.966], [9.202, 8.251, 10.44], [8.142, 2.056, 13.958], [1.708, 10.411, 6.789], [7.702, 8.119, 7.724], [9.097, 1.572, 5.416], [10.084, 4.988, 12.405], [10.291, 3.754, 13.421], [4.488, 10.1, 8.387], [6.295, 1.896, 7.529], [1.187, 10.485, 10.482], [6.242, 2.935, 20.459], [5.653, 8.899, 6.212], [4.717, 10.113, 6.777], [10.487, 3.394, 6.719], [0.826, 4.996, 11.201], [2.268, 4.532, 16.966], [4.252, 6.479, 10.975], [4.664, 6.469, 24.098], [3.642, 6.353, 19.872], [5.115, 6.412, 18.365], [6.102, 9.972, 22.572], [10.225, 2.862, 18.761], [3.826, 1.548, 18.247], [3.539, 10.406, 16.03], [7.51, 1.324, 19.993], [2.676, 8.247, 19.89], [9.16, 8.738, 18.956], [8.781, 6.946, 16.066], [6.256, 6.454, 20.405], [2.222, 6.471, 24.047], [0.852, 2.971, 22.566], [9.914, 9.97, 24.098], [4.988, 1.222, 22.28], [10.105, 2.582, 16.742], [5.045, 3.047, 18.802], [6.718, 9.961, 20.363], [10.237, 8.221, 22.284], [4.502, 10.154, 17.721], [4.989, 8.22, 22.285], [8.817, 6.428, 20.148], [10.238, 4.722, 22.282], [0.15, 9.982, 18.554], [2.222, 2.971, 24.04], [1.414, 8.393, 18.381], [8.768, 4.719, 23.675], [6.105, 2.97, 22.577], [7.755, 4.761, 19.912], [9.914, 6.47, 24.098], [6.928, 7.716, 16.19], [9.119, 4.569, 18.296], [4.988, 4.719, 22.284], [2.264, 1.218, 22.085], [10.282, 10.065, 16.561], [0.853, 6.471, 22.572], [2.222, 9.974, 24.045], [3.516, 4.718, 23.673], [7.473, 2.973, 24.054], [7.516, 4.716, 22.091], [6.444, 1.598, 18.25], [2.391, 4.787, 20.057], [7.596, 8.067, 20.006], [7.516, 1.226, 22.091], [1.228, 1.262, 18.365], [7.515, 8.22, 22.09], [4.663, 9.97, 24.096], [3.516, 1.219, 23.67], [1.046, 2.948, 20.448], [6.102, 6.469, 22.574], [1.124, 10.048, 20.434], [3.517, 8.219, 23.674], [7.473, 9.974, 24.045], [6.275, 4.647, 18.457], [2.266, 4.722, 22.086], [6.173, 9.708, 16.701], [8.767, 8.22, 23.674], [9.916, 2.969, 24.095], [10.237, 1.22, 22.28], [1.159, 6.43, 20.385], [1.333, 4.272, 18.343], [4.663, 2.968, 24.099], [3.614, 3.126, 20.211], [3.628, 10.079, 19.819], [2.518, 1.294, 19.939], [7.473, 6.472, 24.047], [6.816, 7.58, 18.221], [9.126, 0.953, 18.825], [2.265, 8.22, 22.09], [0.853, 9.971, 22.57], [8.768, 1.22, 23.675], [2.404, 3.314, 15.934], [7.946, 3.282, 15.019], [1.235, 1.27, 15.63], [10.286, 6.639, 18.293], [8.203, 2.343, 12.356], [6.788, 1.221, 14.405], [7.2, 8.789, 14.524], [1.965, 1.165, 12.672], [4.111, 8.222, 18.26], [5.232, 3.669, 14.879], [2.796, 3.121, 11.137], [2.185, 7.001, 12.546], [9.726, 4.682, 15.46], [5.148, 10.144, 14.212], [9.47, 8.549, 14.088], [8.76, 2.991, 20.225], [4.509, 8.138, 13.023], [8.142, 0.827, 16.536], [3.735, 4.672, 17.795]]}, "run_times": ["melt and quench of 2 cells with the learned potential PET-MAD, 64 runs (163 atoms): 2,052 to 6,384 s each on 4 vCPUs (AMD EPYC, Intel Xeon).", "r²SCAN relaxation, 128 runs (163 atoms): 150 to 1,364 s each on 16 vCPUs (AMD EPYC, Intel Xeon).", "HSE06 single point, 4 runs (163 atoms): 572 to 714 s each on 16 vCPUs (AMD EPYC)."]}